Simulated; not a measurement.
{"formula": "MgVBO4", "space_group": "Cmcm", "property": "magnetic ground state among collinear orders", "method": {"name": "r²SCAN+U (U = 1 eV on V)", "program": "dft", "known_error": "On oxides and halides with a U in our tests, it told rightly whether a magnet has a net moment or is an antiferromagnet in 158 of 184, missed measured ordered moments by 0.3 μB on average, and gave an order to 10 of 11 that really have none. Its competing phases and elements may have used any of our builds. Put on one zero, their energies agreed within 0.13 meV per atom in nine of ten, but about one magnetic run in fifty ended in another state."}, "notes": ["The moments are spins alone, and a site's is that within a sphere whose radius is about 0.4 of its atom's shortest bond.", "In our tests on oxides, the gap in r²SCAN with a U missed measured ones by 0.5 eV on average, and was about as often too wide as too narrow."], "caution": "Some of these results are doubtful; see the notes after them.", "values": {"magnetic_order": "antiferromagnetic", "kind_of_order_is_decided_in_this_method": true, "net_moment_μB_per_formula_unit": 0.0, "site_moments_μB": {"V": [1.5, -1.5]}, "list_of_orders": [{"order": "the ground state's order (spins opposed in all of the V–V pairs at 3.05 Å and half at 4.73 Å)", "energy_meV_per_magnetic_atom": -48}, {"order": "spins opposed in all of the V–V pairs at 3.05 Å and all at 4.73 Å", "energy_meV_per_magnetic_atom": -48}, {"order": "spins opposed in all of the V–V pairs at 3.05 Å and none at 4.73 Å", "energy_meV_per_magnetic_atom": -46}, {"order": "spins opposed in half of the V–V pairs at 3.05 Å and half at 4.73 Å", "energy_meV_per_magnetic_atom": -25}, {"order": "parallel spins", "energy_meV_per_magnetic_atom": 0}]}, "structure": {"cell": {"a": 5.234, "b": 7.91, "c": 6.052}, "sites": [["Mg", "4c", 0, 0.3304, 0.25], ["V", "4a", 0, 0, 0], ["B", "4c", 0, 0.6569, 0.25], ["O", "8f", 0, 0.2415, 0.5534], ["O", "8g", 0.2323, 0.5379, 0.25]], "relaxed_in": "r²SCAN+U (U = 1 eV on V)", "starting_structure": "a calculated one from the Alexandria database"}, "ground_state": {"method": "r²SCAN+U", "program": "dft", "energy_above_hull_meV_per_atom": 94}, "notes_on_the_results": {"notes": ["By their coarse meshes of k-points, the list's energies can be several meV off.", "Spins are opposed in all of the V–V pairs at 3.03 Å. The spins form alternating (112) layers, 2.5 Å apart.", "This is the lowest state found from ten collinear starts. The list's distances and energies, per V, are from rougher runs with fewer k-points, on the structure relaxed from parallel spins. With the two compared states relaxed and with the full k-points, this state lies 53 meV per V below parallel spins. The list leaves out further states, from −25 up.", "The electrons with a U may settle in several states, and this is the lowest that a search found in this cell."]}}